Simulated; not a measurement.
{"formula": "Ca2Au3Al", "space_group": "Cm", "property": "relaxed structure and formation energy", "method": {"name": "r²SCAN", "program": "our DFT code", "known_error": "On alloys and other crystals with few anions or none in our tests, it missed measured formation enthalpies by 0.05 eV per atom and volumes by 1.5% on average. Its competing phases and elements may have used one too. Put on one zero, their energies agreed within 0.13 meV per atom in nine of ten, but about one magnetic run in fifty ended in another state."}, "notes": ["A learned potential took the relaxation's first steps, and DFT finished it. No distortion of lower symmetry was looked for, except any that an order of spins or orbitals brings, so the crystal may be unstable against one.", "The values with spin–orbit coupling rest on a further run, with no atom moved. All the others leave it out. In our tests on six compounds, our DFT code and VASP differed by 0.01 eV per atom on average in the coupling's effect on the formation energy.", "The hull is built from a list of measured and predicted phases of these elements, in the same method. Most of those were relaxed by a learned potential and then loosely by DFT, which in a few left the potential's cell as it was.", "In our tests the cohesive energies of 22 transition metals missed by 0.4 eV per atom on average, and a compound carries its elements' errors in proportion.", "The states at the Fermi level are averaged over about 0.1 eV.", "A label such as Ca1 counts that element's sites, in the structure's order.", "The formation energy is relative to fcc Ca, fcc Au and fcc Al.", "Our list of phases has no other structure of this formula, so none was compared."], "structure": {"cell": {"a": 10.725, "b": 4.479, "c": 7.272, "beta": 131.18}, "sites": [["Ca", "2a", 0, 0, 0], ["Ca", "2a", 0.1061, 0, 0.6177], ["Au", "2a", 0.3759, 0, 0.5829], ["Au", "2a", 0.4253, 0, 0.2123], ["Au", "2a", 0.7125, 0, 0.0275], ["Al", "2a", 0.7271, 0, 0.4033]], "relaxed_in": "r²SCAN", "before_relaxation": {"source": "a guess, made by putting other elements into another crystal's structure, and relaxing or resizing it with learned potentials", "space_group": "Cm", "cell": {"a": 10.687, "b": 4.58, "c": 7.235, "beta": 131.94}, "sites": [["Ca", "2a", 0, 0, 0], ["Ca", "2a", 0.099, 0, 0.6088], ["Au", "2a", 0.365, 0, 0.5692], ["Au", "2a", 0.4182, 0, 0.2068], ["Au", "2a", 0.7077, 0, 0.0234], ["Al", "2a", 0.7219, 0, 0.3994]]}}, "values": {"formation_energy_eV_per_atom": -0.763, "energy_above_hull_meV_per_atom": 18, "cohesive_energy_eV_per_atom": 3.77, "band_gap_eV": 0.0, "states_at_fermi_level_per_eV_per_atom": 0.5, "unenhanced_sommerfeld_coefficient_mJ_per_K2_per_mol_of_atoms": 1.17, "density_g_per_cm3": 8.82, "volume_Å3_per_atom": 21.91, "magnetic_order": "none", "formation_energy_with_spin_orbit_eV_per_atom": -0.778, "band_gap_with_spin_orbit_eV": 0.0, "states_at_fermi_level_with_spin_orbit_per_eV_per_atom": 0.51, "dimensions_of_bonding": 3, "is_polar": true, "nearest_neighbours_Å": {"Au–Al": 2.55, "Ca–Au": 3.07}, "neighbours": {"Ca1": "8 Au at 3.11 to 3.42 Å, 3 Al (2 at 3.18 and 1 at 3.27 Å) and 1 Ca at 3.63 Å", "Ca2": "9 Au at 3.07 to 3.52 Å, 3 Al (1 at 3.26 and 2 at 3.43 Å) and 1 Ca at 3.63 Å", "Au1": "2 Al at 2.55 Å (123° apart), 2 Au at 2.85 and 3.07 Å and 6 Ca at 3.07 to 3.42 Å", "Au2": "1 Al at 2.55 Å, 3 Au (2 at 2.83 and 1 at 3.07 Å) and 5 Ca (2 at 3.11, 2 at 3.15 and 1 at 3.31 Å)", "Au3": "1 Al at 2.63 Å, 3 Au (2 at 2.83 and 1 at 2.85 Å) and 6 Ca at 3.11 to 3.52 Å", "Al": "4 Au (3 at 2.55 and 1 at 2.63 Å) and 6 Ca at 3.18 to 3.43 Å"}, "lowest_mixture_of_other_formulas": [{"formula": "CaAu2Al", "space_group": "Pnma", "share_of_atoms": 0.667, "formation_energy_eV_per_atom": -0.745, "structure_is_from": "our own calculations"}, {"formula": "CaAu", "space_group": "P2_1/m", "share_of_atoms": 0.333, "formation_energy_eV_per_atom": -0.853, "structure_is_by_analogy": true}], "energy_above_that_mixture_meV_per_atom": 18}, "notes_on_the_results": {"notes": ["The relaxed crystal is itself among the listed phases, one built by analogy with a form of Sm₂Ag₃Al.", "No lower state came from starting with parallel spins."]}, "run_times": {"relaxation_and_ground_state": ["The learned potential PET-MAD, first guess at the structure, which DFT may not use (6 atoms): 11 s on 4 vCPUs (AMD EPYC).", "Our DFT code, r²SCAN single point, 5 runs (6 atoms): from 12 s (256 k-points, light settings) to 38 s (756 k-points) on 4 vCPUs (AMD EPYC), summing to 2.0 min.", "Our DFT code, r²SCAN relaxation, 2 runs (6 atoms): 16 s (288 k-points, 6 steps) and 21 s (756 k-points, 5 steps) on 16 vCPUs (AMD EPYC).", "Our DFT code, r²SCAN single point with band energies (6 atoms, 360 k-points, bands at 477 k-points): 26 s on 16 vCPUs (AMD EPYC).", "Our DFT code, r²SCAN single point with density of states (6 atoms, 196 k-points, 1,568-point k-mesh for the density of states): 11 s on 16 vCPUs (AMD EPYC).", "Our DFT code, r²SCAN+SOC single point with density of states (6 atoms, 196 k-points, 1,568-point k-mesh for the density of states): 36 s on 16 vCPUs (AMD EPYC).", "Together these used 38 vCPU-minutes."]}}